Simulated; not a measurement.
{"molecule": "Nb(OMe)", "what": "How methoxoniobium ionises, takes up an electron and breaks into ions, in the gas", "formula": "CH3NbO", "ligands": {"OMe": "methoxo"}, "about": "Each species is calculated as one molecule in vacuum, in its lowest form found. Molecules are chosen to fill series, and some have never been made.", "series": ["The ions of M(OMe), in the gas", "The ions of NbX, in the gas", "The ions of Nb(OMe)ₙ, in the gas", "Ions by the loss of OMe from M(OMe), in the gas", "Ions by the loss of X from NbX, in the gas", "Ions by the loss of OMe from Nb(OMe)ₙ, in the gas"], "method": {"program": "PySCF 2.15.1, with density fitting. Our own code converges most of its orbitals, by direct minimisation, moves the atoms, and does some of its sums in a faster order.", "structures": "Relaxed in ωB97X-D3(BJ) and def2-TZVP (def2-SVP on C and H past 12 atoms), with core potentials beyond Kr, and with diffuse s and p functions for an anion. Differences of its forces gave the harmonic vibrations. Hirshfeld's charges and spins rest on spherical, spin-restricted Hartree–Fock atoms in their ground configurations, with fractional fillings.", "search": "A neutral's shapes, conformers and spins were searched with the learned potential OrbMol-v2, and then with DFT. Each ion was relaxed in its likely spins, first in def2-SVP, from the neutral's structure, from forms that the potential proposed and, with up to 8 atoms, from stretched and bent ones. It's the lowest form that any start reached, even if its bonds changed. Other isomers weren't searched for, and may lie lower.", "energies": "Differences of single points on those structures, with all electrons and scalar relativity (X2C), in x2c-TZVPPall with diffuse s, p and d functions (on H, x2c-TZVPall with a diffuse s). Each electronic state is the lowest found in ωB97X-D3(BJ), and the other methods start from it. Open shells are unrestricted, and so is a singlet where that was found to lower it. The main method is ωB97M-V, whose VV10 term is added after convergence, and B2GP-PLYP is a double hybrid. Each species has the spin that is lowest in ωB97M-V, unless all three other functionals put another lower. PBE0, and r²SCAN more so, tend to spread a hole or an extra electron too widely, which makes such ions too stable. An anion counts only if it holds its electron, in ωB97M-V and at its own structure, since the energy of one that doesn't depends on the basis.", "CCSD(T)": "On BHandHLYP's determinant of the same state, in x2c-QZVPPall with diffuse s to f functions (on H, x2c-TZVPPall with diffuse s and p). The empty orbitals are cut to the natural ones with fillings over about 10⁻⁴, and MP2 adds the rest. The valence is correlated, with the outer core of groups 1 to 12 and the filled d shell of groups 13 and 14. It isn't extrapolated to a complete basis.", "shared_terms": "Every method's value includes the same spin–orbit shift, from two-component X2C with Boettger's screening, in a split-valence basis, with 30% exact and 70% non-collinear Slater exchange, whose spin part is scaled where a transition metal's spin would otherwise change. In tests that scaling itself lowered a state by up to 0.14 eV (2% of an ionisation energy), and which states had it isn't recorded. The shift can also miss much of a degenerate level's lowering, which matters most in small radicals of heavy metals. Adiabatic values and thresholds are for 0 K, with the same unscaled zero-point energies. Vertical ones have none. An affinity is positive where the anion lies below the neutral.", "neutrals_whose_search_was_refined_in_PBE0-D3(BJ)_in_dft": ["OCH3"]}, "checks_against_measurements": ["On 24 measured vertical ionisation energies of transition metals' compounds (d⁰ and d¹⁰ halides and oxides, metallocenes and two carbonyls), ωB97M-V is off by a mean of 0.22 eV (2.3%), which passes the limit of 5% that was set beforehand, as do its trends. It had no case like this one, so this counts as unchecked.", "On 23 measured adiabatic ionisation energies of transition metals' compounds (small oxides, carbonyls, Cp compounds and three monofluorides), ωB97M-V is off by a mean of 0.22 eV (2.9%), which passes the limit of 5% that was set beforehand, as do its trends. It had no case like this one, so this counts as unchecked.", "On 36 measured adiabatic electron affinities of transition metals' compounds (mostly oxides and carbonyls, with only two halides), ωB97M-V is off by a mean of 0.20 eV (9.8%), which passes the limit of 12% that was set beforehand, as do its trends. It had no case like this one, so this counts as unchecked.", "On 14 measured vertical detachment energies (two thirds of them of metal halides' closed-shell anions), ωB97M-V is off by a mean of 0.13 eV (2.7%), but that is too few to judge. It gave no value for 1 more. Its mean signed error is -2.0%, and its largest is 0.22 eV. Its differences between related molecules are 17% off, and 5 of the 5 that are clearly not zero have the right sign. The other methods' mean errors are PBE0-D3(BJ) 11.1% on 14, r²SCAN-D4 15.0% on 14, B2GP-PLYP-D3(BJ) 5.4% on 14, CCSD(T) 1.2% on 14.", "On 16 measured thresholds of dissociative ionisation (of halomethanes, three hydrides and three carbonyls), ωB97M-V is off by a mean of 0.25 eV (2.1%), which passes the limit of 3% that was set beforehand, as do its trends. It had no case like this one, so this counts as unchecked.", "Vertical affinities and the other thresholds have no check of their own."], "check_of_the_search": "120 of these molecules, of up to 25 atoms, were drawn at random and calculated again from other starts, with twice the search. Of 63 main-group ones, 59 kept their ionisation energies and adiabatic affinity within 0.05 eV (about 0.5% of an ionisation energy), and in 1 a value changed by over 0.2 eV or only one search found the ion. Of 57 with a transition metal, 54 kept their ionisation energies and adiabatic affinity within 0.05 eV (about 0.5% of an ionisation energy), and in none a value changed by over 0.2 eV or only one search found the ion.", "check_in_a_second_code": "Psi4 1.11 repeated ωB97M-V's single points for 56 small molecules drawn at random, from its own first guess and with no search for the electronic state. Of 99 adiabatic ionisation energies and affinities, 88 agree within 0.02 eV (about 0.2% of an ionisation energy, or 1% of an affinity), and 9 differ by over 0.1 eV. In 8 of those Psi4's total energies are the higher, as they would be if it stopped in a higher state. The median difference is 0.3 meV. ", "doubts": ["One determinant may give only part of the spin–orbit lowering of the free Nb⁺, so thresholds that produce it may be too high.", "One determinant may give only part of the spin–orbit lowering of the free Nb⁻, so thresholds that produce it may be too high.", "Some of these results are doubtful; see the notes after them."], "ionisation": {"vertical_ionisation_energy": {"eV": {"ωB97M-V": 6.47, "PBE0-D3(BJ)": 6.61, "r²SCAN-D4": 6.65, "B2GP-PLYP-D3(BJ)": 6.47, "CCSD(T)": 6.56}, "agreement": "They agree on its sign, and span 0.18 eV (3% of ωB97M-V's).", "of_which_eV": {"spin–orbit": 0.0}}, "adiabatic_ionisation_energy": {"eV": {"ωB97M-V": 6.07, "PBE0-D3(BJ)": 6.17, "r²SCAN-D4": 6.21, "B2GP-PLYP-D3(BJ)": 5.97, "CCSD(T)": 6.03}, "agreement": "They agree on its sign, and span 0.24 eV (4% of ωB97M-V's).", "of_which_eV": {"zero-point": 0.02, "spin–orbit": 0.0}}, "the_ion's_relaxation_from_the_neutral's_structure_in_ωB97M-V_eV": -0.42, "the_orbital_that_is_emptied_in_ωB97M-V": {"percent_on": {"Nb 5s": 46, "Nb 4d": 39, "O 2p": 4, "beyond the free atoms' filled and partly filled shells": 9}, "rms_radius_Å": 1.8, "without_that_electron_it_is_a": "quartet"}}, "attachment": {"vertical_electron_affinity": {"eV": {"ωB97M-V": 0.66, "PBE0-D3(BJ)": 0.46, "r²SCAN-D4": 0.44, "B2GP-PLYP-D3(BJ)": 0.57, "CCSD(T)": 0.79}, "agreement": "They agree on its sign, and span 0.35 eV (53% of ωB97M-V's).", "of_which_eV": {"spin–orbit": 0.0}}, "adiabatic_electron_affinity": {"eV": {"ωB97M-V": 0.7, "PBE0-D3(BJ)": 0.5, "r²SCAN-D4": 0.47, "B2GP-PLYP-D3(BJ)": 0.61, "CCSD(T)": 0.83}, "agreement": "They agree on its sign, and span 0.36 eV (51% of ωB97M-V's).", "of_which_eV": {"zero-point": 0.02, "spin–orbit": 0.0}}, "anion's_vertical_detachment_energy": {"eV": {"ωB97M-V": 0.72, "PBE0-D3(BJ)": 0.52, "r²SCAN-D4": 0.48, "B2GP-PLYP-D3(BJ)": 0.63, "CCSD(T)": 0.85}, "agreement": "They agree on its sign, and span 0.37 eV (51% of ωB97M-V's).", "of_which_eV": {"spin–orbit": 0.0}}, "the_ion's_relaxation_from_the_neutral's_structure_in_ωB97M-V_eV": -0.02, "the_extra_electron's_orbital_in_the_relaxed_anion_in_ωB97M-V": {"percent_on": {"Nb 5s": 87, "beyond the free atoms' filled and partly filled shells": 9}, "rms_radius_Å": 2.8, "without_that_electron_it_is_a": "quintet"}}, "breaking": {"a_threshold_is": "The least energy that an electron has to bring, for two parts at rest in their lowest forms. An ion can appear later than that, since no barrier or rate of breaking is calculated, and attachment happens only at the molecule's resonances, which aren't calculated either. A negative threshold means that the step gives out energy. To break a bond into neutrals or an ion pair, an electron usually has to excite the molecule first, which can take several eV more than the energy given. Only the breaks that are listed were calculated, and another, such as one within a ligand or the loss of H2 or HX, may need less.", "breaks": [{"parts": [{"species": "Nb", "name": "niobium atom", "spins": {"Nb": "sextet", "Nb⁺": "quintet", "Nb⁻": "quintet"}, "in_ωB97M-V_eV": {"adiabatic ionisation energy": 6.59, "adiabatic electron affinity": 0.7}}, {"species": "OCH3", "name": "methoxy radical", "spins": {"OCH3": "doublet", "OCH3⁺": "singlet", "OCH3⁻": "singlet"}, "in_ωB97M-V_eV": {"adiabatic ionisation energy, to OCH3⁺ (rearranged)": 7.17, "adiabatic electron affinity": 1.46}, "notes": ["OCH3⁺ has 1 stretched or broken C–H bond (1.89 Å) and 1 new O–H contact at a bonding distance (0.98 Å).", "In the search's def2-SVP, the lowest form with the neutral's bonds is a triplet 3.5 eV higher, which may not be a minimum."]}], "thresholds": [{"bond dissociation energy at 0 K": "Nb(OMe) → Nb + OCH3", "eV": {"ωB97M-V": 4.14, "PBE0-D3(BJ)": 4.03, "r²SCAN-D4": 4.07, "B2GP-PLYP-D3(BJ)": 4.32, "CCSD(T)": 4.32}, "agreement": "They agree on its sign, and span 0.29 eV (7% of ωB97M-V's).", "of_which_eV": {"zero-point": -0.12, "spin–orbit": 0.0}}, {"dissociative ionisation": "e⁻ + Nb(OMe) → Nb⁺ + OCH3 + 2 e⁻", "eV": {"ωB97M-V": 10.72, "PBE0-D3(BJ)": 10.91, "r²SCAN-D4": 11.15, "B2GP-PLYP-D3(BJ)": 10.98, "CCSD(T)": 11.08}, "agreement": "They agree on its sign, and span 0.43 eV (4% of ωB97M-V's).", "of_which_eV": {"zero-point": -0.12, "spin–orbit": -0.02}, "dissociation_energy_of_Nb(OMe)⁺_into_these_in_ωB97M-V_eV": 4.65}, {"dissociative ionisation": "e⁻ + Nb(OMe) → Nb + OCH3⁺ (rearranged) + 2 e⁻", "eV": {"ωB97M-V": 11.31, "PBE0-D3(BJ)": 11.4, "r²SCAN-D4": 11.51, "B2GP-PLYP-D3(BJ)": 11.5, "CCSD(T)": 11.46}, "agreement": "They agree on its sign, and span 0.20 eV (2% of ωB97M-V's).", "of_which_eV": {"zero-point": 0.0, "spin–orbit": 0.0}, "dissociation_energy_of_Nb(OMe)⁺_into_these_in_ωB97M-V_eV": 5.24}, {"dissociative attachment": "e⁻ + Nb(OMe) → Nb⁻ + OCH3", "eV": {"ωB97M-V": 3.43, "PBE0-D3(BJ)": 3.54, "r²SCAN-D4": 3.61, "B2GP-PLYP-D3(BJ)": 3.64, "CCSD(T)": 3.47}, "agreement": "They agree on its sign, and span 0.21 eV (6% of ωB97M-V's).", "of_which_eV": {"zero-point": -0.12, "spin–orbit": -0.01}, "dissociation_energy_of_Nb(OMe)⁻_into_these_in_ωB97M-V_eV": 4.14}, {"dissociative attachment": "e⁻ + Nb(OMe) → Nb + OCH3⁻", "eV": {"ωB97M-V": 2.67, "PBE0-D3(BJ)": 2.66, "r²SCAN-D4": 2.69, "B2GP-PLYP-D3(BJ)": 2.82, "CCSD(T)": 2.78}, "agreement": "They agree on its sign, and span 0.16 eV (6% of ωB97M-V's).", "of_which_eV": {"zero-point": -0.14, "spin–orbit": 0.0}, "dissociation_energy_of_Nb(OMe)⁻_into_these_in_ωB97M-V_eV": 3.38}, {"ion pair": "e⁻ + Nb(OMe) → Nb⁺ + OCH3⁻ + e⁻", "eV": {"ωB97M-V": 9.26, "PBE0-D3(BJ)": 9.53, "r²SCAN-D4": 9.76, "B2GP-PLYP-D3(BJ)": 9.49, "CCSD(T)": 9.54}, "agreement": "They agree on its sign, and span 0.50 eV (5% of ωB97M-V's).", "of_which_eV": {"zero-point": -0.14, "spin–orbit": -0.02}}]}], "notes": ["In ωB97M-V the lowest dissociative ionisation here is e⁻ + Nb(OMe) → Nb⁺ + OCH3 + 2 e⁻, at 10.72 eV. It's the lowest in the other methods too.", "In ωB97M-V the lowest dissociative attachment here is e⁻ + Nb(OMe) → Nb + OCH3⁻, at 2.67 eV. It's the lowest in the other methods too."]}, "structures": [{"species": "Nb(OMe)", "spin": "quintet", "⟨S²⟩_in_ωB97M-V": 6.01, "spins_relaxed": ["singlet", "triplet", "quintet"], "electronic_energies_of_other_low_spins_over_this_one_eV": {"triplet": {"ωB97M-V": 0.18, "PBE0-D3(BJ)": 0.53, "r²SCAN-D4": 0.67, "B2GP-PLYP-D3(BJ)": 0.22, "note": "This is a mixture of spins (⟨S²⟩ is 2.20 in ωB97M-V), so the pure triplet's gap may differ much."}, "singlet": {"ωB97M-V": 0.62, "PBE0-D3(BJ)": 0.84, "r²SCAN-D4": 0.78, "B2GP-PLYP-D3(BJ)": 0.49, "note": "This is a mixture of spins (⟨S²⟩ is 1.01 in ωB97M-V), so the pure singlet's gap may differ much."}}, "starts_relaxed": {"by the learned potential": 58, "by DFT": 15}, "in_ωB97X-D3(BJ)": {"parts": [{"part": "Nb", "count": 1, "Hirshfeld_charge_e": 0.23, "Hirshfeld_spin": 3.91}, {"part": "OMe", "count": 1, "distances_Å": {"Nb–O": 1.895}, "Hirshfeld_charge_e": -0.24, "Hirshfeld_spin": 0.09}], "zero_point_energy_eV": 1.115, "harmonic_wavenumbers_cm⁻¹": "95 134 592 1115 1169 1190 1479 1498 1506 3018 3086 3107", "atoms_Å": "Nb 0.000 0.000 0.000; C 1.755 -0.949 2.272; O 0.736 -0.129 1.741; H 1.352 -1.555 3.089; H 2.176 -1.624 1.515; H 2.563 -0.324 2.666"}}, {"species": "Nb(OMe)⁺", "spin": "quartet", "⟨S²⟩_in_ωB97M-V": 3.76, "spins_relaxed": ["doublet", "quartet"], "starts_relaxed": {"by the learned potential": 22, "by DFT": 5}, "in_ωB97X-D3(BJ)": {"parts": [{"part": "Nb", "count": 1, "Hirshfeld_charge_e": 0.94, "Hirshfeld_spin": 3.0}, {"part": "OMe", "count": 1, "distances_Å": {"Nb–O": 1.769}, "Hirshfeld_charge_e": 0.06, "Hirshfeld_spin": 0.0}], "zero_point_energy_eV": 1.136, "harmonic_wavenumbers_cm⁻¹": "165 165 578 1147 1164 1164 1478 1486 1486 3093 3200 3200", "atoms_Å": "Nb 0.000 0.000 0.000; C 2.057 -1.309 2.085; O 1.134 -0.723 1.149; H 1.476 -1.768 2.883; H 2.646 -2.054 1.551; H 2.691 -0.512 2.471"}}, {"species": "Nb(OMe)⁻", "spin": "quartet", "⟨S²⟩_in_ωB97M-V": 3.82, "spins_relaxed": ["doublet", "quartet", "sextet"], "starts_relaxed": {"by the learned potential": 32, "by DFT": 8}, "in_ωB97X-D3(BJ)": {"parts": [{"part": "Nb", "count": 1, "Hirshfeld_charge_e": -0.6, "Hirshfeld_spin": 2.92}, {"part": "OMe", "count": 1, "distances_Å": {"Nb–O": 1.948}, "Hirshfeld_charge_e": -0.4, "Hirshfeld_spin": 0.07}], "zero_point_energy_eV": 1.099, "harmonic_wavenumbers_cm⁻¹": "98 142 525 1116 1170 1186 1468 1498 1500 2972 3022 3026", "atoms_Å": "Nb 0.000 0.000 0.000; C 1.707 -1.547 1.941; O 0.713 -1.539 0.958; H 1.318 -1.968 2.881; H 2.561 -2.164 1.623; H 2.088 -0.538 2.160"}}], "notes_on_the_results": {"doubts": ["ωB97M-V is 0.36 eV from CCSD(T) for e⁻ + Nb(OMe) → Nb⁺ + OCH3 + 2 e⁻, so the main value is unsure."]}, "run_times": ["search over shapes, conformers and spins, with the learned potential OrbMol-v2 (6 atoms): 22 s on 4 vCPUs (AMD EPYC).", "ωB97X-D3(BJ) relaxations of a neutral species, with its vibrations, and its single points in four functionals and with spin–orbit coupling, and its ions at that structure, its Hartree–Fock orbitals and its dipole in small fields, in PySCF, 3 runs (1 to 6 atoms): 64 to 1,061 s each on 4 vCPUs (AMD EPYC).", "CCSD(T) in a quadruple-zeta basis, in PySCF, 3 runs (6 atoms): 139 to 875 s each on 8 vCPUs (AMD EPYC).", "search over the ions' shapes, conformers and spins, with the learned potential OrbMol-v2, 2 runs (5 to 6 atoms): 22 to 34 s each on 4 vCPUs (AMD EPYC).", "ωB97X-D3(BJ) relaxations of a cation, with its vibrations, and its single points in four functionals and with spin–orbit coupling, in PySCF, 3 runs (1 to 6 atoms): 37 to 237 s each on 4 vCPUs (AMD EPYC).", "ωB97X-D3(BJ) relaxations of an anion, with its vibrations, and its single points in four functionals and with spin–orbit coupling, in PySCF, 3 runs (1 to 6 atoms): 70 to 459 s each on 4 vCPUs (AMD EPYC).", "CCSD(T) in a quadruple-zeta basis, in PySCF, 6 runs (1 to 5 atoms): 11 to 42 s each on 4 vCPUs (AMD EPYC, Intel Xeon)."]}